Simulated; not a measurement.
{"formula": "C14H9BrOS", "space_group": "P2_1", "property": "spin–orbit splittings at the band edges", "method": {"name": "r²SCAN with spin–orbit coupling", "program": "dft", "known_error": "In our tests on 11 semiconductors with no atom heavier than tellurium, r²SCAN's split-off energies were typically 5% under the measured ones (in Carrier and Wei, arXiv:cond-mat/0403409), while its gaps are usually too narrow, and its spin splittings have had only one test against measurement (Sakano et al., arXiv:1205.3005)."}, "notes": ["The bands, and so the gap, were made self-consistent with spin–orbit coupling, with no atom moved.", "Coordinates of k are in the reciprocal axes of the conventional cell.", "The remaining notes are on the crystal's structure and ground state.", "In a crystal of molecules, the gap in r²SCAN+rVV10 was typically 35 to 45% narrower than by G₀W₀ in our tests."], "structure": {"cell": {"a": 5.933, "b": 4.92, "c": 18.597, "beta": 91.83}, "sites": [["C", "2a", 0.0137, 0, 0.3177], ["C", "2a", 0.0303, 0.8043, 0.583], ["C", "2a", 0.0609, 0.2752, 0.8067], ["C", "2a", 0.0996, 0.1159, 0.381], ["C", "2a", 0.1518, 0.7792, 0.9462], ["C", "2a", 0.1538, 0.6099, 0.8867], ["C", "2a", 0.2006, 0.568, 0.7098], ["C", "2a", 0.2419, 0.8731, 0.6114], ["C", "2a", 0.2704, 0.4217, 0.7781], ["C", "2a", 0.3298, 0.758, 0.6744], ["C", "2a", 0.33, 0.6117, 0.839], ["C", "2a", 0.3336, 0.9567, 0.9562], ["C", "2a", 0.4892, 0.4626, 0.0912], ["C", "2a", 0.4895, 0.2868, 0.1501], ["H", "2a", 0.0352, 0.3981, 0.466], ["H", "2a", 0.0148, 0.775, 0.9833], ["H", "2a", 0.0946, 0.0694, 0.8257], ["H", "2a", 0.2661, 0.0641, 0.4023], ["H", "2a", 0.3388, 0.0908, 1.0025], ["H", "2a", 0.3499, 0.285, 0.1864], ["H", "2a", 0.3504, 0.6027, 0.0819], ["H", "2a", 0.4047, 0.2761, 0.7679], ["H", "2a", 0.4962, 0.8143, 0.6951], ["O", "2a", 0.0137, 0.9305, 0.1319], ["S", "2a", 0.1523, 0.7585, 0.2653], ["Br", "2a", 0.4147, 0.136, 0.5623]], "relaxed_in": "r²SCAN+rVV10", "starting_structure": "a measured one from the Crystallography Open Database"}, "values": {"r²SCAN_gap_without_the_coupling_eV": 3.33, "r²SCAN_gap_with_the_coupling_eV": 3.33, "valence_top_at": "near k = (0.03, 0.44, −0.06)", "conduction_bottom_at": "zone-boundary point k = (0.5, 0, −0.5)", "valence_spin_splitting_meV": 3, "conduction_spin_splitting_meV": 0, "conduction_spin_splitting_coefficient_α_eV_Å": "under 0.05"}, "ground_state": {"method": "r²SCAN+rVV10", "program": "dft", "energy_above_hull_meV_per_atom": 211, "magnetic_order": "none"}, "notes_on_the_results": {"notes": ["Without the coupling, neither edge is a threefold level that lies clear of the other bands, so no split-off energy is given.", "Spins at the valence edge: the band's two branches lie 3.1 meV apart. The edge lies 0.079 Å⁻¹ from the zone-boundary point k = (0, 0.5, 0), where time reversal makes them meet, and 6.8 meV higher than the band there. That is more than the splitting, so the edge has been moved by something else, and no linear coefficient describes it.", "Spins at the conduction edge: the band's two branches lie within 1 meV of each other. Near the zone-boundary point k = (0.5, 0, −0.5) they have no splitting that is linear in k, or one with a coefficient under 0.05 eV Å. The fit gives about 0.008, which is too small to be resolved here."]}, "run_times": {"this_property": ["r²SCAN single point, 2 runs (52 atoms): 15 s (18 k-points) and 36 s (84 k-points) on 16 vCPUs (Intel Xeon).", "r²SCAN single point with band energies, 3 runs (52 atoms, 18 k-points): from 34 s (bands at 56 k-points) to 40 s (bands at 51 k-points) on 16 vCPUs (Intel Xeon), summing to 1.8 min.", "r²SCAN+SOC single point with band energies (52 atoms, 18 k-points, with a search for the band edges over many further k-points): 4.9 min on 16 vCPUs (Intel Xeon).", "Together these used 2.0 vCPU-hours."]}}